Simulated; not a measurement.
{"formula": "LaPdAuIn", "space_group": "R3m", "property": "orbital make-up of the electronic states", "method": {"name": "r²SCAN, with Löwdin's projections of the states", "program": "our DFT code", "known_error": "In our tests on 61 crystals, our DFT code and VASP agreed within 0.05 eV on a centre and 1 point on a share nine times in ten, but another choice of orbitals often changes a share by 10 to 60% of itself, and typically moves a centre by 0.1 eV, or by 0.3 for an early metal's d and 0.7 for a metal's p."}, "notes": ["Our DFT code projects the states on free atoms' orbitals, made orthogonal by Löwdin's method, and our own script averages over energy, so counts and shares are approximate.", "A shell's centre is the mean energy of the middle 80% of its filled states, over all its element's atoms, and its marks are the means around their 10% and 90% points. Its count includes its share of the bonds, so a formally empty shell has one too.", "Energies are from the Fermi level, and states are counted down to −12 eV, or −17 for La 5d, In 5s and In 5p. A shell may have gaps between its marks, so its centre is a mean and needn't be a level. Weight in a distant band can pull a mark far out, and the centre too.", "Densities of states are of both spins, and are converged to about 5%, except beside narrow peaks and in dips. Those at the Fermi level are averaged over about 0.1 eV, so beside a steep edge they take in its tail.", "The rest of the states lies in shells that aren't named, such as most elements' outer s, or in no orbital, as between the atoms. Most metals' empty p shells aren't projected on, so their neighbours' counts and shares take in part of that weight.", "The d shell of La is wide enough to take in part of the neighbours' states, so its weight in the filled states and at the Fermi level can be too high.", "The f shell of La is empty in the free atom, so its count is mixed in from other states, and its weight in the filled states and at the Fermi level depends much on the projection.", "These states are calculated without spin–orbit coupling, which would split Au 5d and In 5p."], "values": {"filled_shells": {"La 5d": {"electrons_per_atom": 2.1, "centre_eV": -2.62, "lower_mark_eV": -5.9, "upper_mark_eV": -0.3}, "La 4f": {"electrons_per_atom": 0.2, "centre_eV": -2.2, "lower_mark_eV": -5.0, "upper_mark_eV": -0.2}, "Pd 4d": {"electrons_per_atom": 9.3, "centre_eV": -3.0, "lower_mark_eV": -4.4, "upper_mark_eV": -2.1}, "Au 5d": {"electrons_per_atom": 9.6, "centre_eV": -4.85, "lower_mark_eV": -5.5, "upper_mark_eV": -3.5}, "In 5s": {"electrons_per_atom": 1.2, "centre_eV": -5.92, "lower_mark_eV": -7.5, "upper_mark_eV": -1.7}, "In 5p": {"electrons_per_atom": 2.2, "centre_eV": -2.57, "lower_mark_eV": -5.4, "upper_mark_eV": -0.2}}, "states_at_the_fermi_level_per_eV_per_atom": 0.61, "mean_states_per_eV_per_atom_in_ranges_from_the_fermi_level": {"−1.5 to 0 eV": 0.45, "−0.3 to 0 eV": 0.68, "0 to 0.3 eV": 0.53, "0 to 1.5 eV": 0.54}, "shares_at_the_fermi_level_percent": {"La 5d": 35, "In 5p": 33, "Pd 4d": 11, "La 4f": 4, "Au 5d": 4, "In 5s": 2, "the rest": 12}, "states_at_the_fermi_level_per_eV_per_atom_of_its_element": {"La 5d": 0.86, "La 4f": 0.091, "Pd 4d": 0.27, "Au 5d": 0.088, "In 5s": 0.04, "In 5p": 0.8}}, "structure": {"cell": {"a": 4.751, "c": 14.229}, "sites": [["La", "3a", 0, 0, 0], ["Pd", "3a", 0, 0, 0.2071], ["Au", "3a", 0, 0, 0.7791], ["In", "3a", 0, 0, 0.5183]], "relaxed_in": "r²SCAN", "starting_structure": "a calculated one from the Alexandria database"}, "ground_state": {"method": "r²SCAN", "program": "our DFT code", "energy_above_hull_meV_per_atom": 44, "magnetic_order": "none"}, "notes_on_the_results": {"notes": ["Within 1.5 eV of the Fermi level the density of states, per eV and atom and averaged over about 0.1 eV, is highest (0.78) at +1.00 eV. Within 1.5 eV of the Fermi level it is lowest (0.31) at −0.65 eV."]}, "run_times": {"this_property": ["Our DFT code, r²SCAN single point with density of states (4 atoms, 9×9×9 k-mesh, 17×17×17 k-mesh for the density of states): 57 s on 4 vCPUs (AMD EPYC)."]}}